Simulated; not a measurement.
{"material": "amorphous Ga₀.₆La₀.₄O₁.₅ on 4H-SiC", "family": "amorphous insulators on GaN and silicon carbide", "design": {"channel": "4H-SiC", "host": "Ga", "guest": "La", "share": 0.4, "nitrogen": 0}, "what": "one periodic stack of amorphous Ga₀.₆La₀.₄O₁.₅ and 4H-SiC(0001), with two interfaces", "formula": "Ga24La16C120H24O72Si120", "method": "Quenched from the melt with the learned potential PET-MAD, and partly relaxed in r²SCAN with the channel's inner planes held. The barriers use this stack's line-up, HSE06 edges for the channel, and dielectric-dependent PBE0 edges for the vibrating glass. The channel is two mirrored halves, whose backs are capped with hydrogen and face each other across a gap.", "check_against_measurements": {"summary": "Barriers for holes were compared with 18 photoemission values from three groups, mostly of simple oxides on GaN. A change of insulator within one group's values was 0.63 eV off, against 1.03 eV for predicting no change, but among the metal oxides alone it was hardly better than predicting no change. Barriers for electrons failed the same check (1.6 eV off, no better than no change), and oxynitrides, the interface's own dipole and the other properties are unchecked.", "properties": {"barrier for holes": {"bar": "missed, with an error in a change of 0.63 eV, where 0.5 was allowed and predicting no change gives 1.03", "least_change_taken_as_resolved": "0.65 eV"}}, "failed": {"barrier for electrons": "an error in a change of 1.63 eV, against a bar of 0.50 and 1.60 for predicting no change"}}, "known_limit": "Against 12 measured cases on GaN and SiC, ten of this method's conduction edges were within about 0.8 eV, as often high as low. MgO's was about 3 eV too low, and that of an oxide of Al and Ti 1.5 eV too high. So a change in the barrier for electrons between insulators was no better than predicting none.", "caveats": ["By our own rule, a cell is partly crystallised if its cations' strongest Bragg peak is over half a perfect crystal's. Glassy ones have 0.15 to 0.4 of it, and some lie between.", "The hybrid's gaps of these glasses can miss those of real films by about 2 eV either way. Silica's is 9.9 eV against a measured 8.9 (Afanas'ev and Stesmans, 2000), and MgO's barriers on GaN are 2.3 eV for holes and 0.1 for electrons, against a measured 1.2 and 2.8 (Supardan and colleagues, 2019)."], "quench_ps": 14.1, "partly_crystallised": false, "strongest_bragg_peak_of_the_cations": 0.197, "barriers_ev": {"electrons": 0.177, "holes": 1.882}, "r2scan_gap_at_one_k_point_ev": 2.613, "largest_force_left_ev_angstrom": 0.035, "structure_from_learned_potential": {"lattice_angstrom": [[9.228, 5.328, 0.0], [-9.228, 5.328, 0.0], [0.0, 0.0, 45.304]], "sites_fractional": [["Si", 0.9966, 0.4993, 0.6045], ["Si", 0.1639, 0.8297, 0.6054], ["Si", 0.0009, 0.9979, 0.6056], ["Si", 0.1652, 0.3329, 0.6022], ["Si", 0.3302, 0.6654, 0.6055], ["Si", 0.334, 0.171, 0.6061], ["Si", 0.4999, 0.4989, 0.6039], ["Si", 0.6674, 0.8332, 0.6048], ["Si", 0.4973, 0.9984, 0.6033], ["Si", 0.6642, 0.3315, 0.6034], ["Si", 0.8352, 0.6719, 0.606], ["Si", 0.831, 0.1637, 0.6046], ["C", 0.1656, 0.6653, 0.5908], ["C", 0.3303, 0.0002, 0.5919], ["C", 0.1658, 0.165, 0.5911], ["C", 0.3341, 0.5015, 0.5907], ["C", 0.4987, 0.8309, 0.5917], ["C", 0.4989, 0.3328, 0.5903], ["C", 0.6673, 0.6675, 0.5914], ["C", 0.8339, 0.9989, 0.5915], ["C", 0.6662, 0.1654, 0.5903], ["C", 0.8311, 0.5022, 0.5919], ["C", 0.0002, 0.8328, 0.5911], ["C", 0.9959, 0.3315, 0.5905], ["Si", 0.1666, 0.6665, 0.5493], ["Si", 0.3323, 0.0002, 0.5497], ["Si", 0.1665, 0.1658, 0.5494], ["Si", 0.3336, 0.5008, 0.5491], ["Si", 0.4995, 0.8324, 0.5494], ["Si", 0.4994, 0.3329, 0.549], ["Si", 0.6671, 0.6669, 0.5494], ["Si", 0.8336, 0.9999, 0.5494], ["Si", 0.6668, 0.1665, 0.5489], ["Si", 0.8331, 0.501, 0.5496], ["Si", 1.0, 0.8331, 0.5494], ["Si", 0.9988, 0.3328, 0.549], ["C", 0.1667, 0.5, 0.5355], ["C", 0.3333, 0.8333, 0.5355], ["C", 0.1667, 1.0, 0.5355], ["C", 0.3333, 0.3333, 0.5355], ["C", 0.5, 0.6667, 0.5355], ["C", 0.5, 0.1667, 0.5355], ["C", 0.6667, 0.5, 0.5355], ["C", 0.8333, 0.8333, 0.5355], ["C", 0.6667, 1.0, 0.5355], ["C", 0.8333, 0.3333, 0.5355], ["C", 0.0, 0.6667, 0.5355], ["C", 0.0, 0.1667, 0.5355], ["Si", 0.1667, 0.5, 0.4937], ["Si", 0.3333, 0.8333, 0.4937], ["Si", 0.1667, 1.0, 0.4937], ["Si", 0.3333, 0.3333, 0.4937], ["Si", 0.5, 0.6667, 0.4937], ["Si", 0.5, 0.1667, 0.4937], ["Si", 0.6667, 0.5, 0.4937], ["Si", 0.8333, 0.8333, 0.4937], ["Si", 0.6667, 1.0, 0.4937], ["Si", 0.8333, 0.3333, 0.4937], ["Si", 0.0, 0.6667, 0.4937], ["Si", 0.0, 0.1667, 0.4937], ["C", 0.1667, 0.6667, 0.4798], ["C", 0.3333, 0.0, 0.4798], ["C", 0.1667, 0.1667, 0.4798], ["C", 0.3333, 0.5, 0.4798], ["C", 0.5, 0.8333, 0.4798], ["C", 0.5, 0.3333, 0.4798], ["C", 0.6667, 0.6667, 0.4798], ["C", 0.8333, 0.0, 0.4798], ["C", 0.6667, 0.1667, 0.4798], ["C", 0.8333, 0.5, 0.4798], ["C", 0.0, 0.8333, 0.4798], ["C", 0.0, 0.3333, 0.4798], ["Si", 0.1667, 0.6667, 0.4382], ["Si", 0.3333, 0.0, 0.4382], ["Si", 0.1667, 0.1667, 0.4382], ["Si", 0.3333, 0.5, 0.4382], ["Si", 0.5, 0.8333, 0.4382], ["Si", 0.5, 0.3333, 0.4382], ["Si", 0.6667, 0.6667, 0.4382], ["Si", 0.8333, 0.0, 0.4382], ["Si", 0.6667, 0.1667, 0.4382], ["Si", 0.8333, 0.5, 0.4382], ["Si", 0.0, 0.8333, 0.4382], ["Si", 0.0, 0.3333, 0.4382], ["C", 1.0, 0.5, 0.4244], ["C", 0.1667, 0.8333, 0.4244], ["C", 0.0, 0.0, 0.4244], ["C", 0.1667, 0.3333, 0.4244], ["C", 0.3333, 0.6667, 0.4244], ["C", 0.3333, 0.1667, 0.4244], ["C", 0.5, 0.5, 0.4244], ["C", 0.6667, 0.8333, 0.4244], ["C", 0.5, 1.0, 0.4244], ["C", 0.6667, 0.3333, 0.4244], ["C", 0.8333, 0.6667, 0.4244], ["C", 0.8333, 0.1667, 0.4244], ["Si", 1.0, 0.5, 0.3826], ["Si", 0.1667, 0.8333, 0.3826], ["Si", 0.0, 0.0, 0.3826], ["Si", 0.1667, 0.3333, 0.3826], ["Si", 0.3333, 0.6667, 0.3826], ["Si", 0.3333, 0.1667, 0.3826], ["Si", 0.5, 0.5, 0.3826], ["Si", 0.6667, 0.8333, 0.3826], ["Si", 0.5, 1.0, 0.3826], ["Si", 0.6667, 0.3333, 0.3826], ["Si", 0.8333, 0.6667, 0.3826], ["Si", 0.8333, 0.1667, 0.3826], ["C", 0.1667, 0.6667, 0.3687], ["C", 0.3333, 0.0, 0.3687], ["C", 0.1667, 0.1667, 0.3687], ["C", 0.3333, 0.5, 0.3687], ["C", 0.5, 0.8333, 0.3687], ["C", 0.5, 0.3333, 0.3687], ["C", 0.6667, 0.6667, 0.3687], ["C", 0.8333, 0.0, 0.3687], ["C", 0.6667, 0.1667, 0.3687], ["C", 0.8333, 0.5, 0.3687], ["C", 0.0, 0.8333, 0.3687], ["C", 0.0, 0.3333, 0.3687], ["H", 0.1667, 0.6667, 0.345], ["H", 0.3333, 0.0, 0.345], ["H", 0.1667, 0.1667, 0.345], ["H", 0.3333, 0.5, 0.345], ["H", 0.5, 0.8333, 0.345], ["H", 0.5, 0.3333, 0.345], ["H", 0.6667, 0.6667, 0.345], ["H", 0.8333, 0.0, 0.345], ["H", 0.6667, 0.1667, 0.345], ["H", 0.8333, 0.5, 0.345], ["H", 0.0, 0.8333, 0.345], ["H", 0.0, 0.3333, 0.345], ["Si", 0.9995, 0.5007, 0.9982], ["Si", 0.1673, 0.8358, 0.9982], ["Si", 0.9984, 0.9995, 0.0006], ["Si", 0.1658, 0.3349, 0.0002], ["Si", 0.3359, 0.6706, 0.9987], ["Si", 0.3322, 0.1688, 0.0011], ["Si", 0.4984, 0.5016, 0.0009], ["Si", 0.6649, 0.8299, 0.0012], ["Si", 0.4969, 0.0018, 0.0008], ["Si", 0.6586, 0.3288, 0.0011], ["Si", 0.8302, 0.6656, 0.999], ["Si", 0.8308, 0.1651, 0.9993], ["C", 0.1664, 0.6684, 0.0123], ["C", 0.3306, 0.0002, 0.014], ["C", 0.1645, 0.1674, 0.0141], ["C", 0.3314, 0.5017, 0.0136], ["C", 0.5004, 0.8357, 0.0138], ["C", 0.4966, 0.3348, 0.0149], ["C", 0.6666, 0.6657, 0.0145], ["C", 0.8316, 0.9997, 0.0138], ["C", 0.6661, 0.1653, 0.014], ["C", 0.8313, 0.4992, 0.0126], ["C", 0.9988, 0.8318, 0.0125], ["C", 0.9974, 0.333, 0.0129], ["Si", 0.1666, 0.6671, 0.0548], ["Si", 0.3324, 0.9995, 0.0557], ["Si", 0.1663, 0.167, 0.0558], ["Si", 0.3327, 0.5003, 0.0555], ["Si", 0.4999, 0.8336, 0.0556], ["Si", 0.4993, 0.3337, 0.0561], ["Si", 0.667, 0.6663, 0.0559], ["Si", 0.8331, 0.0003, 0.0557], ["Si", 0.667, 0.1662, 0.0558], ["Si", 0.8333, 0.5002, 0.055], ["Si", 0.9999, 0.8328, 0.0552], ["Si", 0.9993, 0.3333, 0.0552], ["C", 0.1667, 0.5, 0.0694], ["C", 0.3333, 0.8333, 0.0694], ["C", 0.1667, 1.0, 0.0694], ["C", 0.3333, 0.3333, 0.0694], ["C", 0.5, 0.6667, 0.0694], ["C", 0.5, 0.1667, 0.0694], ["C", 0.6667, 0.5, 0.0694], ["C", 0.8333, 0.8333, 0.0694], ["C", 0.6667, 1.0, 0.0694], ["C", 0.8333, 0.3333, 0.0694], ["C", 0.0, 0.6667, 0.0694], ["C", 0.0, 0.1667, 0.0694], ["Si", 0.1667, 0.5, 0.1112], ["Si", 0.3333, 0.8333, 0.1112], ["Si", 0.1667, 1.0, 0.1112], ["Si", 0.3333, 0.3333, 0.1112], ["Si", 0.5, 0.6667, 0.1112], ["Si", 0.5, 0.1667, 0.1112], ["Si", 0.6667, 0.5, 0.1112], ["Si", 0.8333, 0.8333, 0.1112], ["Si", 0.6667, 1.0, 0.1112], ["Si", 0.8333, 0.3333, 0.1112], ["Si", 0.0, 0.6667, 0.1112], ["Si", 0.0, 0.1667, 0.1112], ["C", 0.1667, 0.6667, 0.1251], ["C", 0.3333, 0.0, 0.1251], ["C", 0.1667, 0.1667, 0.1251], ["C", 0.3333, 0.5, 0.1251], ["C", 0.5, 0.8333, 0.1251], ["C", 0.5, 0.3333, 0.1251], ["C", 0.6667, 0.6667, 0.1251], ["C", 0.8333, 0.0, 0.1251], ["C", 0.6667, 0.1667, 0.1251], ["C", 0.8333, 0.5, 0.1251], ["C", 0.0, 0.8333, 0.1251], ["C", 0.0, 0.3333, 0.1251], ["Si", 0.1667, 0.6667, 0.1667], ["Si", 0.3333, 0.0, 0.1667], ["Si", 0.1667, 0.1667, 0.1667], ["Si", 0.3333, 0.5, 0.1667], ["Si", 0.5, 0.8333, 0.1667], ["Si", 0.5, 0.3333, 0.1667], ["Si", 0.6667, 0.6667, 0.1667], ["Si", 0.8333, 0.0, 0.1667], ["Si", 0.6667, 0.1667, 0.1667], ["Si", 0.8333, 0.5, 0.1667], ["Si", 0.0, 0.8333, 0.1667], ["Si", 0.0, 0.3333, 0.1667], ["C", 1.0, 0.5, 0.1805], ["C", 0.1667, 0.8333, 0.1805], ["C", 0.0, 0.0, 0.1805], ["C", 0.1667, 0.3333, 0.1805], ["C", 0.3333, 0.6667, 0.1805], ["C", 0.3333, 0.1667, 0.1805], ["C", 0.5, 0.5, 0.1805], ["C", 0.6667, 0.8333, 0.1805], ["C", 0.5, 1.0, 0.1805], ["C", 0.6667, 0.3333, 0.1805], ["C", 0.8333, 0.6667, 0.1805], ["C", 0.8333, 0.1667, 0.1805], ["Si", 1.0, 0.5, 0.2223], ["Si", 0.1667, 0.8333, 0.2223], ["Si", 0.0, 0.0, 0.2223], ["Si", 0.1667, 0.3333, 0.2223], ["Si", 0.3333, 0.6667, 0.2223], ["Si", 0.3333, 0.1667, 0.2223], ["Si", 0.5, 0.5, 0.2223], ["Si", 0.6667, 0.8333, 0.2223], ["Si", 0.5, 1.0, 0.2223], ["Si", 0.6667, 0.3333, 0.2223], ["Si", 0.8333, 0.6667, 0.2223], ["Si", 0.8333, 0.1667, 0.2223], ["C", 0.1667, 0.6667, 0.2362], ["C", 0.3333, 0.0, 0.2362], ["C", 0.1667, 0.1667, 0.2362], ["C", 0.3333, 0.5, 0.2362], ["C", 0.5, 0.8333, 0.2362], ["C", 0.5, 0.3333, 0.2362], ["C", 0.6667, 0.6667, 0.2362], ["C", 0.8333, 0.0, 0.2362], ["C", 0.6667, 0.1667, 0.2362], ["C", 0.8333, 0.5, 0.2362], ["C", 0.0, 0.8333, 0.2362], ["C", 0.0, 0.3333, 0.2362], ["H", 0.1667, 0.6667, 0.2598], ["H", 0.3333, 0.0, 0.2598], ["H", 0.1667, 0.1667, 0.2598], ["H", 0.3333, 0.5, 0.2598], ["H", 0.5, 0.8333, 0.2598], ["H", 0.5, 0.3333, 0.2598], ["H", 0.6667, 0.6667, 0.2598], ["H", 0.8333, 0.0, 0.2598], ["H", 0.6667, 0.1667, 0.2598], ["H", 0.8333, 0.5, 0.2598], ["H", 0.0, 0.8333, 0.2598], ["H", 0.0, 0.3333, 0.2598], ["O", 0.3155, 0.6606, 0.6424], ["La", 0.6057, 0.5167, 0.8599], ["O", 0.8111, 0.147, 0.6415], ["Ga", 0.0158, 0.8193, 0.668], ["O", 0.0969, 0.3787, 0.7858], ["Ga", 0.0501, 0.958, 0.7841], ["O", 0.0542, 0.8189, 0.8079], ["O", 0.059, 0.1429, 0.9105], ["O", 0.6337, 0.3061, 0.9662], ["O", 0.6102, 0.505, 0.9141], ["O", 0.3874, 0.3556, 0.6985], ["O", 0.2263, 0.7041, 0.7226], ["La", 0.6913, 0.387, 0.7809], ["O", 0.1144, 0.401, 0.6907], ["O", 0.1551, 0.8174, 0.6415], ["O", 0.4319, 0.8832, 0.8411], ["La", 0.0627, 0.4227, 0.7371], ["La", 0.1414, 0.1905, 0.6774], ["O", 0.615, 0.1283, 0.7939], ["O", 0.1757, 0.9545, 0.6904], ["O", 0.1764, 0.8516, 0.9609], ["La", 0.3303, 0.3767, 0.7921], ["O", 0.1048, 0.2927, 0.8453], ["O", 0.468, 0.9652, 0.735], ["O", 0.3346, 0.5667, 0.8272], ["La", 0.3462, 0.3442, 0.9256], ["O", 0.739, 0.8056, 0.9115], ["O", 0.6593, 0.0402, 0.6883], ["Ga", 0.9341, 0.5253, 0.8724], ["O", 0.2775, 0.0785, 0.9108], ["O", 0.7654, 0.3308, 0.7267], ["O", 0.9479, 0.6833, 0.7039], ["O", 0.6511, 0.3138, 0.6395], ["La", 0.3507, 0.8667, 0.6816], ["La", 0.1908, 0.1337, 0.8614], ["Ga", 0.5004, 0.3302, 0.6672], ["O", 0.4881, 0.0085, 0.9643], ["O", 0.5011, 0.5109, 0.9648], ["O", 0.8406, 0.6973, 0.6431], ["La", 0.0103, 0.8808, 0.9197], ["O", 0.9671, 0.5733, 0.7601], ["Ga", 0.655, 0.647, 0.6636], ["La", 0.1947, 0.6419, 0.9254], ["O", 0.6634, 0.8145, 0.9651], ["O", 0.3789, 0.5707, 0.7471], ["O", 0.9964, 0.4968, 0.6403], ["O", 0.5102, 0.4984, 0.64], ["La", 0.091, 0.6001, 0.8097], ["O", 0.5562, 0.4439, 0.8119], ["Ga", 0.4837, 0.7566, 0.8246], ["La", 0.3609, 0.0067, 0.7988], ["Ga", 0.7718, 0.5089, 0.7144], ["O", 0.67, 0.4921, 0.681], ["O", 0.8327, 0.1556, 0.9616], ["La", 0.6759, 0.1639, 0.848], ["O", 0.6391, 0.5129, 0.7411], ["O", 0.9349, 0.9172, 0.8645], ["O", 0.2844, 0.5139, 0.903], ["Ga", 0.4995, 0.5403, 0.7204], ["O", 0.186, 0.1174, 0.8057], ["O", 0.1608, 0.3282, 0.9635], ["O", 0.1648, 0.3424, 0.6378], ["O", 0.1521, 0.8689, 0.8682], ["Ga", 0.709, 0.0161, 0.7848], ["O", 0.4229, 0.1169, 0.8511], ["O", 0.9, 0.9906, 0.6953], ["O", 0.885, 0.9318, 0.768], ["O", 0.4353, 0.2283, 0.7699], ["O", 0.0006, 0.9917, 0.6419], ["Ga", 0.3404, 0.0191, 0.943], ["O", 0.7885, 0.101, 0.7476], ["Ga", 0.0785, 0.74, 0.7372], ["O", 0.5537, 0.8274, 0.7857], ["O", 0.4983, 0.9965, 0.6393], ["Ga", 0.238, 0.4685, 0.8634], ["Ga", 0.975, 0.2661, 0.816], ["O", 0.7615, 0.3619, 0.8816], ["Ga", 0.9879, 0.8005, 0.8452], ["O", 0.0006, 0.5017, 0.9622], ["Ga", 0.658, 0.6563, 0.942], ["Ga", 0.1499, 0.4926, 0.6564], ["Ga", 0.652, 0.124, 0.7248], ["Ga", 0.3483, 0.9407, 0.8721], ["O", 0.3634, 0.3692, 0.8697], ["O", 0.1129, 0.193, 0.7325], ["O", 0.1531, 0.9234, 0.7539], ["La", 0.7839, 0.4349, 0.9319], ["O", 0.1133, 0.557, 0.8632], ["O", 0.332, 0.1674, 0.9651], ["O", 0.577, 0.6938, 0.6946], ["O", 0.6247, 0.7473, 0.8475], ["O", 0.278, 0.7625, 0.7825], ["La", 0.6174, 0.9468, 0.9302], ["Ga", 0.923, 0.0422, 0.7352], ["Ga", 0.7535, 0.8866, 0.8725], ["O", 0.3411, 0.1953, 0.642], ["O", 0.3853, 0.8957, 0.9097], ["Ga", 0.3943, 0.7603, 0.7531], ["O", 0.3499, 0.6843, 0.9632], ["O", 0.9724, 0.6411, 0.9069], ["La", 0.329, 0.1343, 0.7272], ["O", 0.8662, 0.6064, 0.845], ["O", 0.5102, 0.1706, 0.6882], ["O", 0.8268, 0.0774, 0.8176], ["O", 0.8704, 0.3653, 0.8198], ["Ga", 0.7739, 0.9828, 0.6677], ["O", 0.9952, 0.0036, 0.9643], ["Ga", 0.6392, 0.1586, 0.66], ["O", 0.6738, 0.8279, 0.6418], ["O", 0.711, 0.0252, 0.8833], ["O", 0.8223, 0.6664, 0.9618], ["Ga", 0.0033, 0.1677, 0.9462]]}, "structure_after_r2scan": {"lattice_angstrom": [[9.228, 5.328, 0.0], [-9.228, 5.328, 0.0], [0.0, 0.0, 45.304]], "sites_fractional": [["Si", 0.9987, 0.4994, 0.6051], ["Si", 0.1656, 0.8301, 0.6056], ["Si", 0.9986, 0.0028, 0.6052], ["Si", 0.1672, 0.3331, 0.6025], ["Si", 0.3309, 0.6649, 0.6058], ["Si", 0.3355, 0.1704, 0.6062], ["Si", 0.5021, 0.4989, 0.6045], ["Si", 0.6674, 0.8323, 0.6049], ["Si", 0.499, 0.9983, 0.6036], ["Si", 0.6654, 0.331, 0.6037], ["Si", 0.8385, 0.6736, 0.6068], ["Si", 0.8326, 0.1654, 0.6036], ["C", 0.1663, 0.6655, 0.5909], ["C", 0.3319, 0.0001, 0.5921], ["C", 0.1675, 0.1659, 0.5911], ["C", 0.3359, 0.5016, 0.591], ["C", 0.4991, 0.8304, 0.5917], ["C", 0.5003, 0.333, 0.5905], ["C", 0.6693, 0.6674, 0.5917], ["C", 0.8318, 0.9989, 0.5906], ["C", 0.6667, 0.1657, 0.59], ["C", 0.833, 0.5027, 0.5925], ["C", 0.002, 0.8361, 0.5919], ["C", 0.9985, 0.3327, 0.5904], ["Si", 0.1668, 0.6664, 0.5495], ["Si", 0.3326, 0.0001, 0.5498], ["Si", 0.1669, 0.1659, 0.5494], ["Si", 0.3341, 0.5008, 0.5493], ["Si", 0.4995, 0.8321, 0.5495], ["Si", 0.4996, 0.3329, 0.5492], ["Si", 0.6676, 0.6668, 0.5496], ["Si", 0.8329, 0.9996, 0.5492], ["Si", 0.6667, 0.1664, 0.5489], ["Si", 0.8334, 0.5011, 0.5499], ["Si", 0.0003, 0.8337, 0.5498], ["Si", 0.9994, 0.3332, 0.5491], ["C", 0.1667, 0.5, 0.5355], ["C", 0.3333, 0.8333, 0.5355], ["C", 0.1667, 1.0, 0.5355], ["C", 0.3333, 0.3333, 0.5355], ["C", 0.5, 0.6667, 0.5355], ["C", 0.5, 0.1667, 0.5355], ["C", 0.6667, 0.5, 0.5355], ["C", 0.8333, 0.8333, 0.5355], ["C", 0.6667, 1.0, 0.5355], ["C", 0.8333, 0.3333, 0.5355], ["C", 0.0, 0.6667, 0.5355], ["C", 0.0, 0.1667, 0.5355], ["Si", 0.1667, 0.5, 0.4937], ["Si", 0.3333, 0.8333, 0.4937], ["Si", 0.1667, 1.0, 0.4937], ["Si", 0.3333, 0.3333, 0.4937], ["Si", 0.5, 0.6667, 0.4937], ["Si", 0.5, 0.1667, 0.4937], ["Si", 0.6667, 0.5, 0.4937], ["Si", 0.8333, 0.8333, 0.4937], ["Si", 0.6667, 1.0, 0.4937], ["Si", 0.8333, 0.3333, 0.4937], ["Si", 0.0, 0.6667, 0.4937], ["Si", 0.0, 0.1667, 0.4937], ["C", 0.1667, 0.6667, 0.4798], ["C", 0.3333, 0.0, 0.4798], ["C", 0.1667, 0.1667, 0.4798], ["C", 0.3333, 0.5, 0.4798], ["C", 0.5, 0.8333, 0.4798], ["C", 0.5, 0.3333, 0.4798], ["C", 0.6667, 0.6667, 0.4798], ["C", 0.8333, 0.0, 0.4798], ["C", 0.6667, 0.1667, 0.4798], ["C", 0.8333, 0.5, 0.4798], ["C", 0.0, 0.8333, 0.4798], ["C", 0.0, 0.3333, 0.4798], ["Si", 0.1667, 0.6667, 0.4382], ["Si", 0.3333, 0.0, 0.4382], ["Si", 0.1667, 0.1667, 0.4382], ["Si", 0.3333, 0.5, 0.4382], ["Si", 0.5, 0.8333, 0.4382], ["Si", 0.5, 0.3333, 0.4382], ["Si", 0.6667, 0.6667, 0.4382], ["Si", 0.8333, 0.0, 0.4382], ["Si", 0.6667, 0.1667, 0.4382], ["Si", 0.8333, 0.5, 0.4382], ["Si", 0.0, 0.8333, 0.4382], ["Si", 0.0, 0.3333, 0.4382], ["C", 1.0, 0.5, 0.4244], ["C", 0.1667, 0.8333, 0.4244], ["C", 0.0, 0.0, 0.4244], ["C", 0.1667, 0.3333, 0.4244], ["C", 0.3333, 0.6667, 0.4244], ["C", 0.3333, 0.1667, 0.4244], ["C", 0.5, 0.5, 0.4244], ["C", 0.6667, 0.8333, 0.4244], ["C", 0.5, 1.0, 0.4244], ["C", 0.6667, 0.3333, 0.4244], ["C", 0.8333, 0.6667, 0.4244], ["C", 0.8333, 0.1667, 0.4244], ["Si", 1.0, 0.5, 0.3826], ["Si", 0.1667, 0.8333, 0.3826], ["Si", 0.0, 0.0, 0.3826], ["Si", 0.1667, 0.3333, 0.3826], ["Si", 0.3333, 0.6667, 0.3826], ["Si", 0.3333, 0.1667, 0.3826], ["Si", 0.5, 0.5, 0.3826], ["Si", 0.6667, 0.8333, 0.3826], ["Si", 0.5, 1.0, 0.3826], ["Si", 0.6667, 0.3333, 0.3826], ["Si", 0.8333, 0.6667, 0.3826], ["Si", 0.8333, 0.1667, 0.3826], ["C", 0.1667, 0.6667, 0.3687], ["C", 0.3333, 0.0, 0.3687], ["C", 0.1667, 0.1667, 0.3687], ["C", 0.3333, 0.5, 0.3687], ["C", 0.5, 0.8333, 0.3687], ["C", 0.5, 0.3333, 0.3687], ["C", 0.6667, 0.6667, 0.3687], ["C", 0.8333, 0.0, 0.3687], ["C", 0.6667, 0.1667, 0.3687], ["C", 0.8333, 0.5, 0.3687], ["C", 0.0, 0.8333, 0.3687], ["C", 0.0, 0.3333, 0.3687], ["H", 0.1667, 0.6667, 0.345], ["H", 0.3333, 0.0, 0.345], ["H", 0.1667, 0.1667, 0.345], ["H", 0.3333, 0.5, 0.345], ["H", 0.5, 0.8333, 0.345], ["H", 0.5, 0.3333, 0.345], ["H", 0.6667, 0.6667, 0.345], ["H", 0.8333, 0.0, 0.345], ["H", 0.6667, 0.1667, 0.345], ["H", 0.8333, 0.5, 0.345], ["H", 0.0, 0.8333, 0.345], ["H", 0.0, 0.3333, 0.345], ["Si", 0.0015, 0.5004, 0.9983], ["Si", 0.1689, 0.8355, 0.9984], ["Si", 0.9991, 0.9987, 0.0008], ["Si", 0.1676, 0.3342, 0.0004], ["Si", 0.3364, 0.6693, 0.9991], ["Si", 0.3328, 0.1675, 0.0013], ["Si", 0.4998, 0.501, 0.0009], ["Si", 0.6655, 0.8292, 0.0012], ["Si", 0.4988, 0.0012, 0.001], ["Si", 0.6593, 0.328, 0.0009], ["Si", 0.8318, 0.6655, 0.9992], ["Si", 0.833, 0.1652, 0.9995], ["C", 0.1673, 0.6681, 0.0126], ["C", 0.3322, 0.9996, 0.0142], ["C", 0.1653, 0.1664, 0.0143], ["C", 0.3327, 0.501, 0.0137], ["C", 0.5012, 0.8349, 0.014], ["C", 0.4976, 0.334, 0.015], ["C", 0.6677, 0.6654, 0.0146], ["C", 0.8323, 0.999, 0.0138], ["C", 0.6676, 0.1652, 0.014], ["C", 0.8323, 0.4985, 0.0125], ["C", 0.0003, 0.8317, 0.0127], ["C", 0.9992, 0.3329, 0.0131], ["Si", 0.1667, 0.6671, 0.0548], ["Si", 0.3327, 0.9993, 0.0557], ["Si", 0.1664, 0.1668, 0.0557], ["Si", 0.3329, 0.5, 0.0554], ["Si", 0.5001, 0.8336, 0.0555], ["Si", 0.4994, 0.3337, 0.056], ["Si", 0.667, 0.6661, 0.0559], ["Si", 0.8329, 0.0001, 0.0556], ["Si", 0.6673, 0.1661, 0.0556], ["Si", 0.8333, 0.4999, 0.0549], ["Si", 0.0002, 0.8326, 0.0551], ["Si", 0.9996, 0.3332, 0.0551], ["C", 0.1667, 0.5, 0.0694], ["C", 0.3333, 0.8333, 0.0694], ["C", 0.1667, 1.0, 0.0694], ["C", 0.3333, 0.3333, 0.0694], ["C", 0.5, 0.6667, 0.0694], ["C", 0.5, 0.1667, 0.0694], ["C", 0.6667, 0.5, 0.0694], ["C", 0.8333, 0.8333, 0.0694], ["C", 0.6667, 1.0, 0.0694], ["C", 0.8333, 0.3333, 0.0694], ["C", 0.0, 0.6667, 0.0694], ["C", 0.0, 0.1667, 0.0694], ["Si", 0.1667, 0.5, 0.1112], ["Si", 0.3333, 0.8333, 0.1112], ["Si", 0.1667, 1.0, 0.1112], ["Si", 0.3333, 0.3333, 0.1112], ["Si", 0.5, 0.6667, 0.1112], ["Si", 0.5, 0.1667, 0.1112], ["Si", 0.6667, 0.5, 0.1112], ["Si", 0.8333, 0.8333, 0.1112], ["Si", 0.6667, 1.0, 0.1112], ["Si", 0.8333, 0.3333, 0.1112], ["Si", 0.0, 0.6667, 0.1112], ["Si", 0.0, 0.1667, 0.1112], ["C", 0.1667, 0.6667, 0.1251], ["C", 0.3333, 0.0, 0.1251], ["C", 0.1667, 0.1667, 0.1251], ["C", 0.3333, 0.5, 0.1251], ["C", 0.5, 0.8333, 0.1251], ["C", 0.5, 0.3333, 0.1251], ["C", 0.6667, 0.6667, 0.1251], ["C", 0.8333, 0.0, 0.1251], ["C", 0.6667, 0.1667, 0.1251], ["C", 0.8333, 0.5, 0.1251], ["C", 0.0, 0.8333, 0.1251], ["C", 0.0, 0.3333, 0.1251], ["Si", 0.1667, 0.6667, 0.1667], ["Si", 0.3333, 0.0, 0.1667], ["Si", 0.1667, 0.1667, 0.1667], ["Si", 0.3333, 0.5, 0.1667], ["Si", 0.5, 0.8333, 0.1667], ["Si", 0.5, 0.3333, 0.1667], ["Si", 0.6667, 0.6667, 0.1667], ["Si", 0.8333, 0.0, 0.1667], ["Si", 0.6667, 0.1667, 0.1667], ["Si", 0.8333, 0.5, 0.1667], ["Si", 0.0, 0.8333, 0.1667], ["Si", 0.0, 0.3333, 0.1667], ["C", 1.0, 0.5, 0.1805], ["C", 0.1667, 0.8333, 0.1805], ["C", 0.0, 0.0, 0.1805], ["C", 0.1667, 0.3333, 0.1805], ["C", 0.3333, 0.6667, 0.1805], ["C", 0.3333, 0.1667, 0.1805], ["C", 0.5, 0.5, 0.1805], ["C", 0.6667, 0.8333, 0.1805], ["C", 0.5, 1.0, 0.1805], ["C", 0.6667, 0.3333, 0.1805], ["C", 0.8333, 0.6667, 0.1805], ["C", 0.8333, 0.1667, 0.1805], ["Si", 1.0, 0.5, 0.2223], ["Si", 0.1667, 0.8333, 0.2223], ["Si", 0.0, 0.0, 0.2223], ["Si", 0.1667, 0.3333, 0.2223], ["Si", 0.3333, 0.6667, 0.2223], ["Si", 0.3333, 0.1667, 0.2223], ["Si", 0.5, 0.5, 0.2223], ["Si", 0.6667, 0.8333, 0.2223], ["Si", 0.5, 1.0, 0.2223], ["Si", 0.6667, 0.3333, 0.2223], ["Si", 0.8333, 0.6667, 0.2223], ["Si", 0.8333, 0.1667, 0.2223], ["C", 0.1667, 0.6667, 0.2362], ["C", 0.3333, 0.0, 0.2362], ["C", 0.1667, 0.1667, 0.2362], ["C", 0.3333, 0.5, 0.2362], ["C", 0.5, 0.8333, 0.2362], ["C", 0.5, 0.3333, 0.2362], ["C", 0.6667, 0.6667, 0.2362], ["C", 0.8333, 0.0, 0.2362], ["C", 0.6667, 0.1667, 0.2362], ["C", 0.8333, 0.5, 0.2362], ["C", 0.0, 0.8333, 0.2362], ["C", 0.0, 0.3333, 0.2362], ["H", 0.1667, 0.6667, 0.2598], ["H", 0.3333, 0.0, 0.2598], ["H", 0.1667, 0.1667, 0.2598], ["H", 0.3333, 0.5, 0.2598], ["H", 0.5, 0.8333, 0.2598], ["H", 0.5, 0.3333, 0.2598], ["H", 0.6667, 0.6667, 0.2598], ["H", 0.8333, 0.0, 0.2598], ["H", 0.6667, 0.1667, 0.2598], ["H", 0.8333, 0.5, 0.2598], ["H", 0.0, 0.8333, 0.2598], ["H", 0.0, 0.3333, 0.2598], ["O", 0.3177, 0.6574, 0.6428], ["La", 0.6169, 0.5188, 0.8604], ["O", 0.8177, 0.1526, 0.6403], ["Ga", 0.0239, 0.7887, 0.671], ["O", 0.1098, 0.3693, 0.7857], ["Ga", 0.0649, 0.9484, 0.7845], ["O", 0.0768, 0.816, 0.8095], ["O", 0.0674, 0.1418, 0.911], ["O", 0.6357, 0.3064, 0.9659], ["O", 0.6179, 0.5073, 0.9142], ["O", 0.3992, 0.3474, 0.6991], ["O", 0.2448, 0.6965, 0.7226], ["La", 0.7042, 0.3839, 0.7812], ["O", 0.1208, 0.395, 0.6913], ["O", 0.1592, 0.8143, 0.6417], ["O", 0.4414, 0.8771, 0.8406], ["La", 0.0544, 0.3978, 0.7376], ["La", 0.1532, 0.1884, 0.6776], ["O", 0.6314, 0.1261, 0.7935], ["O", 0.1824, 0.9356, 0.6917], ["O", 0.1796, 0.8515, 0.961], ["La", 0.3441, 0.3711, 0.7918], ["O", 0.1191, 0.2895, 0.8453], ["O", 0.487, 0.9562, 0.7344], ["O", 0.3472, 0.5631, 0.8276], ["La", 0.3528, 0.3411, 0.9264], ["O", 0.7511, 0.8086, 0.9119], ["O", 0.6836, 0.0403, 0.6871], ["Ga", 0.9433, 0.5195, 0.8726], ["O", 0.292, 0.0831, 0.911], ["O", 0.7783, 0.3213, 0.7264], ["O", 0.9621, 0.6623, 0.7049], ["O", 0.6524, 0.3089, 0.6397], ["La", 0.3686, 0.8593, 0.6816], ["La", 0.2057, 0.1299, 0.8611], ["Ga", 0.5108, 0.3259, 0.6669], ["O", 0.4926, 0.0062, 0.9644], ["O", 0.5055, 0.5108, 0.9649], ["O", 0.8494, 0.7017, 0.6442], ["La", 0.0183, 0.8817, 0.9205], ["O", 0.9854, 0.5639, 0.7613], ["Ga", 0.6604, 0.6468, 0.6639], ["La", 0.2026, 0.6411, 0.9252], ["O", 0.6635, 0.8135, 0.9651], ["O", 0.4, 0.5633, 0.749], ["O", 0.0004, 0.4961, 0.641], ["O", 0.5168, 0.4971, 0.6406], ["La", 0.1097, 0.5943, 0.8104], ["O", 0.5687, 0.4346, 0.8129], ["Ga", 0.4966, 0.7528, 0.8243], ["La", 0.3761, 0.0005, 0.7984], ["Ga", 0.7797, 0.4943, 0.7137], ["O", 0.6794, 0.4907, 0.6812], ["O", 0.8372, 0.1565, 0.9617], ["La", 0.688, 0.1627, 0.8481], ["O", 0.6563, 0.5071, 0.7413], ["O", 0.9482, 0.9135, 0.865], ["O", 0.2913, 0.5095, 0.9036], ["Ga", 0.5132, 0.5316, 0.721], ["O", 0.2, 0.1112, 0.8054], ["O", 0.1647, 0.327, 0.9638], ["O", 0.1682, 0.3405, 0.6382], ["O", 0.1646, 0.8674, 0.8699], ["Ga", 0.7241, 0.0134, 0.7848], ["O", 0.435, 0.111, 0.8508], ["O", 0.9115, 0.9819, 0.6953], ["O", 0.8999, 0.9208, 0.7681], ["O", 0.449, 0.2239, 0.7691], ["O", 0.986, 0.0121, 0.6411], ["Ga", 0.3472, 0.0189, 0.9434], ["O", 0.8097, 0.0995, 0.7478], ["Ga", 0.099, 0.7288, 0.7384], ["O", 0.5701, 0.825, 0.7859], ["O", 0.5038, 0.9959, 0.6395], ["Ga", 0.2503, 0.4647, 0.8639], ["Ga", 0.9882, 0.2594, 0.8163], ["O", 0.7738, 0.3549, 0.8828], ["Ga", 0.0026, 0.7954, 0.8464], ["O", 0.0046, 0.5023, 0.9623], ["Ga", 0.6628, 0.6574, 0.942], ["Ga", 0.1522, 0.4874, 0.657], ["Ga", 0.67, 0.1129, 0.7238], ["Ga", 0.3603, 0.9349, 0.8717], ["O", 0.3747, 0.3668, 0.8702], ["O", 0.1258, 0.1808, 0.7322], ["O", 0.1692, 0.9123, 0.7548], ["La", 0.7917, 0.4386, 0.9327], ["O", 0.1242, 0.5532, 0.864], ["O", 0.3316, 0.1634, 0.9655], ["O", 0.5835, 0.6862, 0.6958], ["O", 0.6367, 0.747, 0.8481], ["O", 0.2949, 0.7549, 0.7824], ["La", 0.6301, 0.9527, 0.9302], ["Ga", 0.9357, 0.0281, 0.735], ["Ga", 0.7681, 0.8878, 0.8726], ["O", 0.3436, 0.1922, 0.6424], ["O", 0.3971, 0.8954, 0.9096], ["Ga", 0.4107, 0.7503, 0.753], ["O", 0.3484, 0.6805, 0.9636], ["O", 0.9794, 0.6392, 0.9066], ["La", 0.3408, 0.1239, 0.7269], ["O", 0.8766, 0.602, 0.8454], ["O", 0.5228, 0.1657, 0.6883], ["O", 0.8391, 0.0716, 0.818], ["O", 0.8865, 0.3615, 0.8205], ["Ga", 0.8068, 0.9906, 0.664], ["O", 0.9956, 0.0021, 0.9645], ["Ga", 0.6516, 0.1551, 0.6598], ["O", 0.6762, 0.8267, 0.6419], ["O", 0.7251, 0.0262, 0.8831], ["O", 0.8259, 0.667, 0.9621], ["Ga", 0.0088, 0.1674, 0.9463]]}, "definitions": "The barrier for holes is the channel's valence edge less the insulator's, and that for electrons is the insulator's conduction edge less the channel's. By our own rule, the glass's valence edge passes over one filled level for every 20 anions, which in oxides usually puts it 0.2 to 0.7 eV under the highest, and with nitrogen can put it further. Its conduction edge passes over up to as many empty levels that are spread over fewer than ten atoms.", "run_times": ["r²SCAN and HSE06 on the channel's crystal (8 atoms): 8 s on 16 vCPUs (Intel Xeon).", "melt, quench and vibrations of the glass with PET-MAD, 6 runs (105 atoms): 949 to 1,960 s each on 4 vCPUs (AMD EPYC, Intel Xeon).", "r²SCAN relaxation of the glass in the DFT code, 6 runs (105 atoms): 133 to 322 s each on 16 vCPUs (AMD EPYC).", "levels of the glass in the DFT code, once with HSE06 and twice with dielectric-dependent PBE0, 6 runs (105 atoms): 443 to 688 s each on 16 vCPUs (AMD EPYC, Intel Xeon).", "melt and quench of the insulator on the channel with PET-MAD, 10 runs (280 atoms): 864 to 2,661 s each on 16 vCPUs (AMD EPYC, Intel Xeon).", "r²SCAN relaxation of the stack in the DFT code, 10 runs (376 atoms): 173 to 838 s each on 16 vCPUs (Intel Xeon)."]}